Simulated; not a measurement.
{"formula": "ScPtSb", "space_group": "F-43m", "property": "point defect", "of": {"defect": "C on Sb's site"}, "method": {"name": "r²SCAN supercell at one k-point, searched from several starting structures in PBEsol, corrected for its size, and set against HSE06's band edges", "program": "VASP 6.6.1, with our DFT code for the band edges and the permittivity, and pydefect 0.10.1 for the correction", "known_error": "Twenty-four acceptors' levels were 0.26 eV from measured ones on average, and mostly too deep; formation energies were 0.5 eV off for Schottky and Frenkel pairs, nearly all in halides, and a like calculation of neutral oxygen vacancies was 0.8 eV off."}, "notes": ["Charges from +1 to −1 were calculated, in a supercell of 48 atoms whose images lie 11.0 Å apart. There, at one mean-value k-point, away from Γ, VASP relaxed seven defect structures with PBEsol, and then, with r²SCAN, the best at each charge that the defect held. A relaxation stops, often at its first step in the second functional, once it is predicted to gain under 4 meV more in the first or 8 meV in the second, and that gain is counted. One that runs out of steps may have up to 50 meV left. The size correction (after Kumagai and Oba) uses a static permittivity of 18.7.", "This method can miss carriers that trap themselves on low-spin Co in its oxides, so it may miss one on Pt here, and a shallow level may in truth be deep.", "Only the nearest neighbours are listed, so longer bonds may be left out.", "The remaining notes are on the crystal's structure and ground state.", "With spin–orbit coupling a gap in r²SCAN is usually too narrow, so it needn't be nearer the real one than the gap without."], "caution": "The crystal's structure or ground state is in some doubt; see the notes after the results.", "structure": {"cell": {"a": 6.352}, "sites": [["Sc", "4a", 0, 0, 0], ["Pt", "4c", 0.25, 0.25, 0.25], ["Sb", "4b", 0.5, 0.5, 0.5]], "relaxed_in": "r²SCAN", "starting_structure": "a calculated one from the Materials Project"}, "values": {"host_band_gap_eV": 0.94, "stable_charges": [0, -1], "transition_levels": [{"charges": "0/-1", "above_valence_band_eV": 0.02, "below_conduction_band_eV": 0.92, "kind": "shallow acceptor"}], "formation_energy_with_fermi_level_at_valence_band_top_eV": {"+1": 5.39, "0": 4.84, "-1": 4.86}, "formation_energy_with_fermi_level_in_mid_gap_eV": 4.39, "growth_for_these_energies": {"favours_the_defect": "most", "chemical_potentials_from_elements_at_0_K_eV": {"C": 0.0, "Sb": -1.28}, "in_equilibrium_with": ["elemental C", "solid ScPt from OQMD"]}}, "ground_state": {"method": "r²SCAN", "program": "our DFT code", "energy_above_hull_meV_per_atom": 0, "magnetic_order": "none"}, "notes_on_the_results": {"notes": ["Aligned by the mean electrostatic potential, HSE06's valence-band top lies 0.06 eV below r²SCAN's, and its conduction-band bottom 0.12 eV above r²SCAN's, whose gap is 0.76 eV with the supercell's settings. These values leave out spin–orbit coupling, which narrows the ground state's gap by 0.16 eV. Unless it is said below, a deep level stays put while those edges move, so its depth changes by that edge's shift.", "The level (0/−1) is shallow: no deeper state of its hole was found by a search that began in PBEsol, and a hydrogen-like model with a calculated band mass of 0.54 free-electron masses binds it by roughly 0.021 eV. No positive state was found to be stable in the gap (though the crossing (+1/−1) lies only 0.26 eV inside the valence band).", "At a charge of −1, it has 4 Pt at 2.66 to 2.72 Å and 6 Sc at 3.02 to 3.06 Å, where Sb had 4 Pt at 2.75 Å and 6 Sc at 3.18 Å.", "At a charge of +1 it or the atoms near it can rearrange, but the best such structure that was found misses being stable by 0.55 eV where it comes nearest: it has 3 Pt at 2.18 to 2.36 Å and 3 Sc at 2.75 to 2.79 Å, where Sb had 4 Pt at 2.75 Å and 6 Sc at 3.18 Å (of which 3 Sc are now 3.61 to 3.68 Å away and 1 Pt is now 3.67 Å away), and lies 0.7 Å off the site.", "The remaining notes are on the crystal's structure and ground state.", "Without spin–orbit coupling, a narrow gap in r²SCAN of a compound of Sb, Te, Hg or Tl can be too wide as well as too narrow."]}, "run_times": {"this_property": ["Our DFT code, r²SCAN single point (3 atoms, 5×5×5 k-mesh): 4 s on 4 vCPUs (Intel Xeon).", "Our DFT code, HSE06 single point (3 atoms, 6×6×6 k-mesh): 6 s on 16 vCPUs (AMD EPYC).", "Our DFT code, r²SCAN single point with band energies (3 atoms, 7×7×7 k-mesh, bands at 4 k-points): 6 s on 4 vCPUs (AMD EPYC).", "Our DFT code, r²SCAN DFPT Γ-point phonons, permittivity and Born charges with their ground state (3 atoms, 7×7×7 k-mesh, further k-points of its own for the field's response): 21 s on 4 vCPUs (Intel Xeon).", "pydefect, finite-size charge corrections, 6 runs: 1 to 2 s each on 4 vCPUs (AMD EPYC), summing to 11 s.", "Its runs, timed or not, include those on the perfect crystal, and any on an element, but not those behind its hull of competing phases."]}}